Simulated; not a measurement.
{"material": "amorphous Si₈₈La₇Zr₅ oxide", "family": "silicate glasses and oxynitrides", "design": {"base": "Si", "second": "La", "second_percent": 7, "third": "Zr", "third_percent": 5, "fourth": null, "fourth_percent": 0, "nitrogen": 0}, "nominal_atomic_percent": {"La": 2.36, "O": 66.27, "Si": 29.68, "Zr": 1.69}, "method": "One cell of this glass, which learned potentials quenched from the melt and DFT then relaxed. One cell's values scatter about the glass's. Springs kept the hot anions from pairing. So fast a quench leaves more disorder than a real glass has, and the composition may really crystallise or unmix. VASP then calculated the cells in r²SCAN+rVV10 at one k-point, without spin. A cell counts as relaxed if no force is over 0.15 eV/Å. A learned potential proposes how the ions follow a strain or a field, and directions in which it slides are pinned. That can leave one cell's modulus a fifth too high. The moduli are Voigt's averages, an upper bound. Neighbours are counted within 1.32 times the cation's usual distance to its three nearest anions, and their means are over the cations. The mean bond length averages each kind of bond's median. The formation energy is from the elements' crystals and molecules, whose runs had their own cutoff and k-meshes, with no correction. The electrons' responses are plain r²SCAN's. The spectrum is of independent electrons on a finer mesh, with the empty bands raised by HSE06's shift. Tauc's line is fitted where α is 30,000 to 100,000 per cm, and no gap is given where it ends well below the cells' lowest transitions. The index is at 633 nm, from ε∞ in a finite field, with that spectrum's dispersion.", "check_against_measurements": {"summary": "Against measurements on dense films and bulk glasses of oxides and oxynitrides, this method's mean error, and its root-mean-square error in a change, were: density 1% low and 5% (45 cases); Young's modulus 18% low and 21% (29 cases); index 1% high and 3% (34 cases); dielectric constant κ 3% low and 37% (76 cases); Tauc gap 13% low and 23% (31 cases, and 1 with no value). Over amorphous materials of all sorts, they were 1% high and 2% for 50 bond lengths, and 1% high and 13% for 53 coordination numbers. No formation energy or thermal conductivity was compared.", "properties": {"density": {"bar": "met", "least_change_taken_as_resolved": "12%"}, "Young's modulus": {"bar": "missed, with an error in a change of 21% (23% among films), against a bar of 11% and 64% for predicting no change", "least_change_taken_as_resolved": "26%"}, "refractive index": {"bar": "missed, with an error in a change of 4.1% among films, against a bar of 3.5% and 19% for predicting no change", "least_change_taken_as_resolved": "7%"}, "dielectric constant κ": {"bar": "missed, with an error in a change of 37% (45% among films), against a bar of 15% and 90% for predicting no change", "least_change_taken_as_resolved": "57%"}, "Tauc gap": {"bar": "missed, with an error in a change of 23%, against a bar of 9% and 39% for predicting no change", "least_change_taken_as_resolved": "26%"}, "mean bond length": {"bar": "missed, with an error in a change of 2.7% among films, against a bar of 2% and 22% for predicting no change", "least_change_taken_as_resolved": "4%"}, "mean coordination number": {"bar": "missed, with an error in a change of 13% (15% among films), against a bar of 10% and 69% for predicting no change", "least_change_taken_as_resolved": "17%"}}}, "atoms_in_the_cell": {"La": 2, "O": 67, "Si": 30, "Zr": 2}, "density_g_per_cm3": 2.495, "youngs_modulus_gpa": 58.189, "mean_coordination": 4.235, "mean_bond_length_angstrom": 1.743, "formation_energy_ev_per_atom": -3.031, "static_dielectric_constant": 4.613, "refractive_index": 1.503, "tauc_gap_ev": 6.416, "bulk_modulus_gpa": 32.406, "shear_modulus_gpa": 24.231, "electronic_dielectric_constant": 2.232, "hse06_gap_between_levels_at_gamma_ev": 5.921, "failures": [], "structure_from_the_learned_potential": {"cubic_cell_side_angstrom": 11.619, "positions_angstrom": {"La": [[3.692, 1.395, 10.459], [11.53, 2.924, 7.726]], "O": [[8.862, 11.264, 6.464], [1.309, 5.048, 7.387], [6.859, 1.108, 1.569], [6.297, 5.815, 7.65], [4.239, 7.919, 9.841], [0.546, 10.972, 5.234], [1.8, 0.201, 10.157], [5.006, 0.365, 3.416], [1.79, 8.694, 1.345], [5.483, 10.569, 6.883], [10.998, 6.457, 6.411], [0.259, 10.5, 2.616], [8.547, 7.148, 7.316], [7.373, 1.724, 6.162], [5.545, 5.205, 1.972], [1.562, 7.799, 9.87], [7.928, 4.234, 8.973], [9.605, 5.047, 4.212], [0.51, 9.955, 8.695], [10.144, 3.072, 9.917], [4.292, 8.307, 1.505], [4.367, 0.484, 0.817], [1.173, 0.54, 7.527], [10.954, 1.082, 3.703], [3.064, 5.665, 9.167], [4.944, 2.462, 5.37], [10.762, 7.794, 8.665], [8.027, 4.468, 6.275], [1.368, 8.498, 3.893], [3.719, 3.638, 11.288], [7.633, 3.344, 3.85], [6.996, 0.326, 8.357], [10.95, 0.62, 9.506], [6.019, 3.262, 7.724], [2.853, 10.512, 3.04], [2.648, 6.564, 2.654], [4.746, 9.643, 4.661], [6.003, 8.011, 6.48], [6.098, 10.212, 1.815], [7.799, 0.251, 4.028], [7.377, 9.586, 5.139], [3.593, 3.791, 7.247], [2.917, 6.569, 0.048], [10.475, 2.719, 5.79], [9.22, 5.214, 11.085], [1.833, 6.29, 5.191], [9.838, 10.263, 4.245], [8.483, 3.132, 0.974], [1.248, 1.902, 5.379], [4.796, 11.133, 9.552], [7.086, 5.834, 4.165], [4.488, 1.276, 7.752], [6.763, 8.003, 9.018], [6.608, 7.689, 2.421], [8.555, 1.153, 10.921], [1.818, 3.179, 9.039], [10.473, 4.639, 1.7], [8.071, 5.675, 1.717], [3.082, 11.604, 5.44], [0.178, 3.634, 3.686], [6.333, 2.719, 11.182], [10.193, 5.274, 8.543], [5.846, 6.018, 10.612], [6.318, 8.474, 11.494], [1.412, 7.792, 7.323], [9.111, 1.641, 8.204], [0.092, 6.265, 3.267]], "Si": [[11.457, 2.345, 4.594], [1.012, 6.425, 6.553], [9.608, 1.5, 9.754], [4.737, 2.676, 6.937], [5.417, 11.55, 8.184], [2.551, 4.397, 8.32], [8.101, 4.659, 4.657], [3.902, 10.945, 4.177], [7.084, 4.422, 7.599], [0.765, 11.501, 9.046], [2.948, 6.986, 10.093], [6.751, 6.086, 2.586], [1.493, 6.893, 3.734], [7.529, 1.985, 0.339], [10.044, 6.708, 7.708], [9.326, 4.489, 9.678], [5.905, 9.459, 5.792], [5.792, 7.59, 10.251], [1.575, 9.578, 2.687], [0.667, 8.371, 8.663], [8.065, 0.814, 7.261], [5.85, 8.681, 1.402], [1.578, 0.39, 5.919], [10.879, 4.895, 3.24], [11.171, 11.107, 3.937], [5.536, 0.104, 1.774], [8.467, 10.756, 4.947], [9.043, 4.649, 0.986], [2.924, 7.508, 1.359], [6.922, 7.29, 7.585]], "Zr": [[6.59, 1.782, 4.366], [5.32, 4.439, 0.092]]}}, "structure_relaxed_by_dft": {"cubic_cell_side_angstrom": 11.648, "positions_angstrom": {"La": [[3.703, 1.321, 10.496], [11.548, 2.899, 7.726]], "O": [[8.812, 11.251, 6.488], [1.289, 5.045, 7.433], [6.985, 1.047, 1.576], [6.302, 5.867, 7.71], [4.229, 7.928, 9.808], [0.561, 11.026, 5.23], [1.828, 0.151, 10.158], [5.057, 0.366, 3.427], [1.841, 8.723, 1.366], [5.55, 10.66, 6.814], [11.023, 6.461, 6.444], [0.273, 10.516, 2.632], [8.567, 7.166, 7.35], [7.387, 1.752, 6.219], [5.336, 5.328, 1.972], [1.554, 7.817, 9.916], [7.949, 4.206, 8.94], [9.551, 5.107, 4.242], [0.525, 9.972, 8.677], [10.163, 3.051, 9.895], [4.337, 8.281, 1.62], [4.493, 0.498, 0.822], [1.222, 0.541, 7.523], [10.972, 1.09, 3.7], [3.031, 5.66, 9.227], [4.93, 2.484, 5.395], [10.79, 7.816, 8.693], [7.95, 4.512, 6.256], [1.434, 8.541, 3.925], [3.911, 3.606, 11.144], [7.599, 3.358, 3.846], [6.98, 0.337, 8.4], [11.034, 0.632, 9.487], [5.975, 3.311, 7.746], [2.87, 10.58, 3.028], [2.598, 6.556, 2.665], [4.734, 9.668, 4.66], [6.039, 8.065, 6.496], [6.137, 10.207, 1.884], [7.818, 0.282, 4.064], [7.381, 9.597, 5.063], [3.541, 3.775, 7.29], [2.966, 6.612, 0.06], [10.457, 2.717, 5.801], [9.187, 5.114, 11.121], [1.851, 6.307, 5.239], [9.867, 10.309, 4.265], [8.838, 2.951, 1.085], [1.209, 1.933, 5.38], [4.753, 11.09, 9.494], [7.022, 5.846, 4.111], [4.489, 1.278, 7.764], [6.775, 8.078, 9.03], [6.741, 7.656, 2.278], [8.637, 1.1, 10.947], [1.774, 3.167, 9.082], [10.44, 4.878, 1.743], [7.829, 5.36, 1.616], [3.101, 0.037, 5.417], [0.079, 3.677, 3.686], [6.63, 2.888, 11.372], [10.201, 5.301, 8.592], [5.906, 6.106, 10.656], [6.233, 8.608, 11.48], [1.417, 7.786, 7.367], [9.145, 1.577, 8.224], [0.055, 6.343, 3.402]], "Si": [[11.438, 2.369, 4.592], [1.01, 6.422, 6.594], [9.667, 1.465, 9.764], [4.707, 2.694, 6.965], [5.414, 11.573, 8.164], [2.52, 4.391, 8.381], [8.044, 4.692, 4.644], [3.924, 10.993, 4.17], [7.057, 4.453, 7.61], [0.798, 11.516, 9.028], [2.944, 7.003, 10.126], [6.664, 6.056, 2.534], [1.5, 6.926, 3.789], [7.731, 1.957, 0.423], [10.067, 6.725, 7.742], [9.329, 4.461, 9.682], [5.927, 9.492, 5.763], [5.785, 7.666, 10.25], [1.606, 9.612, 2.703], [0.669, 8.385, 8.695], [8.06, 0.796, 7.297], [5.875, 8.696, 1.398], [1.593, 0.424, 5.908], [10.849, 4.991, 3.297], [11.203, 11.145, 3.941], [5.639, 0.09, 1.802], [8.475, 10.777, 4.946], [9.064, 4.556, 1.002], [2.956, 7.512, 1.399], [6.944, 7.336, 7.612]], "Zr": [[6.592, 1.795, 4.432], [5.424, 4.501, 0.093]]}}, "run_times": ["melt and quench on the learned potential PET-MAD-S 1.6 (with VASP's single points, to correct its pressure), 6 runs (98 to 101 atoms): 2,830 to 7,549 s each on 4 vCPUs (AMD EPYC, Intel Xeon).", "r²SCAN+rVV10 relaxation in VASP, 6 runs (98 to 101 atoms): 232 to 1,305 s each on 16 vCPUs (AMD EPYC, Intel Xeon).", "r²SCAN response to a field in VASP, 4 runs (100 to 101 atoms): 3,123 to 4,624 s each on 16 vCPUs (AMD EPYC).", "r²SCAN response to a field in VASP (again, by damped steps, as the Born charges had missed their sum rule), 2 runs (100 to 101 atoms): 1,994 to 2,531 s each on 16 vCPUs (AMD EPYC).", "r²SCAN+rVV10 force constants in VASP, 4 runs (100 to 101 atoms): 504 to 1,269 s each on 16 vCPUs (AMD EPYC, Intel Xeon).", "r²SCAN+rVV10 elastic constants in VASP, 6 runs (98 to 101 atoms): 878 to 1,580 s each on 16 vCPUs (AMD EPYC).", "HSE06 levels in VASP, 4 runs (100 to 101 atoms): 218 to 296 s each on 16 vCPUs (AMD EPYC).", "r²SCAN optical spectrum in VASP, 4 runs (100 to 101 atoms): 495 to 981 s each on 16 vCPUs (AMD EPYC, Intel Xeon)."]}